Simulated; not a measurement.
{"formula": "ScAlF6", "space_group": "R-3", "property": "band gap under pressure", "method": {"name": "r²SCAN, from cells of slightly less and more volume with the shape and atoms relaxed, at 0 K", "program": "dft", "known_error": "In our tests of r²SCAN on nine mostly stiff crystals without moments, the gap's dE/d ln V was on average 1.0 eV from the measured one and its dE/dP 7 meV per GPa, though a soft crystal's error per GPa can be many times that."}, "notes": ["The remaining notes are on the crystal's structure and ground state.", "The gap of a halide in r²SCAN is typically 25 to 35% too narrow, by our tests."], "caution": "Some of these results are doubtful; see the notes after them.", "structure": {"cell": {"a": 5.223, "c": 13.234}, "sites": [["Sc", "3a", 0, 0, 0], ["Al", "3b", 0, 0, 0.5], ["F", "18f", 0.0817, 0.3138, 0.5787]], "relaxed_in": "r²SCAN", "starting_structure": "a calculated one from the Open Quantum Materials Database"}, "values": {"gap_slope_with_pressure_meV_per_GPa": null, "gap_slope_with_log_volume_eV": null, "least_direct_gap_slope_with_log_volume_eV": -3.13, "hydrostatic_bulk_modulus_GPa": 16.5}, "ground_state": {"method": "r²SCAN", "program": "dft", "energy_above_hull_meV_per_atom": 0, "band_gap_eV": 7.52, "magnetic_order": "none"}, "notes_on_the_results": {"notes": ["With 2% less and more volume (steps of 0.02 in ln V), and the shape and atoms relaxed, the pressure changes by +0.30 and −0.36 GPa, which is a bulk modulus of 16.5 GPa. Each 1% of volume changes a by 0.51% and c by −0.01%.", "The r²SCAN gap changes by +57 meV when squeezed and by −66 meV when stretched. Those make no single slope, as the bottom of the conduction bands moves to another k-point when squeezed. The squeezed side alone gives a dE/d ln V of −2.85 eV and the stretched side −3.28, and neither counts as a result.", "The least direct gap changes by +60 meV when squeezed and by −66 meV when stretched, so its dE/d ln V is −3.13 eV and its dE/dP is 189.8 meV per GPa."]}, "run_times": {"this_property": ["r²SCAN relaxation in a fixed cell, 5 runs (8 atoms, 7×7×7 k-mesh): from 6 s (2 steps) to 10 s (4 steps) on 16 vCPUs (Intel Xeon), summing to 41 s.", "r²SCAN single point with band energies, 3 runs (8 atoms, 98 k-points): from 5 s (bands at 41 k-points) to 5 s (bands at 40 k-points) on 4 vCPUs (Intel Xeon), summing to 15 s.", "Together these used 12 vCPU-minutes."]}}